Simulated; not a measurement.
{"material": "amorphous Si₇₄B₁₆Mg₁₀ oxynitride with 56% N", "family": "silicate glasses and oxynitrides", "design": {"base": "Si", "second": "Mg", "second_percent": 10, "third": "B", "third_percent": 16, "fourth": null, "fourth_percent": 0, "nitrogen": 56}, "nominal_atomic_percent": {"B": 6.61, "Mg": 4.13, "N": 32.88, "O": 25.83, "Si": 30.55}, "method": "One cell of this glass, which learned potentials quenched from the melt and DFT then relaxed. One cell's values scatter about the glass's. Springs kept the hot anions from pairing. So fast a quench leaves more disorder than a real glass has, and the composition may really crystallise or unmix. VASP then calculated the cells in r²SCAN+rVV10 at one k-point, without spin. A cell counts as relaxed if no force is over 0.15 eV/Å. A learned potential proposes how the ions follow a strain or a field, and directions in which it slides are pinned. That can leave one cell's modulus a fifth too high. The moduli are Voigt's averages, an upper bound. Neighbours are counted within 1.32 times the cation's usual distance to its three nearest anions, and their means are over the cations. The mean bond length averages each kind of bond's median. The formation energy is from the elements' crystals and molecules, whose runs had their own cutoff and k-meshes, with no correction. The electrons' responses are plain r²SCAN's. The spectrum is of independent electrons on a finer mesh, with the empty bands raised by HSE06's shift. Tauc's line is fitted where α is 30,000 to 200,000 per cm, and no gap is given where it ends well below the cells' lowest transitions. The index is at 633 nm, from ε∞ in a finite field, with that spectrum's dispersion.", "check_against_measurements": {"summary": "Against measurements on dense films and bulk glasses of oxides and oxynitrides, this method's mean error, and its root-mean-square error in a change, were: density 1% low and 5% (45 cases); Young's modulus 18% low and 21% (29 cases); index 1% high and 3% (34 cases); dielectric constant κ 3% low and 37% (76 cases); Tauc gap 13% low and 23% (31 cases, and 1 with no value). Over amorphous materials of all sorts, they were 1% high and 2% for 50 bond lengths, and 1% high and 13% for 53 coordination numbers. No formation energy or thermal conductivity was compared.", "properties": {"density": {"bar": "met", "least_change_taken_as_resolved": "12%"}, "Young's modulus": {"bar": "missed, with an error in a change of 21% (23% among films), against a bar of 11% and 64% for predicting no change", "least_change_taken_as_resolved": "26%"}, "refractive index": {"bar": "missed, with an error in a change of 4.1% among films, against a bar of 3.5% and 19% for predicting no change", "least_change_taken_as_resolved": "7%"}, "dielectric constant κ": {"bar": "missed, with an error in a change of 37% (45% among films), against a bar of 15% and 90% for predicting no change", "least_change_taken_as_resolved": "57%"}, "Tauc gap": {"bar": "missed, with an error in a change of 23%, against a bar of 9% and 39% for predicting no change", "least_change_taken_as_resolved": "26%"}, "mean bond length": {"bar": "missed, with an error in a change of 2.7% among films, against a bar of 2% and 22% for predicting no change", "least_change_taken_as_resolved": "4%"}, "mean coordination number": {"bar": "missed, with an error in a change of 13% (15% among films), against a bar of 10% and 69% for predicting no change", "least_change_taken_as_resolved": "17%"}}}, "caution": "Some of these results are doubtful; see the notes after them.", "atoms_in_the_cell": {"B": 6, "Mg": 4, "N": 32, "O": 25, "Si": 30}, "density_g_per_cm3": 2.624, "youngs_modulus_gpa": 142.29, "mean_coordination": 3.9, "mean_bond_length_angstrom": 1.717, "formation_energy_ev_per_atom": -1.786, "static_dielectric_constant": 6.325, "refractive_index": 1.775, "tauc_gap_ev": 4.347, "bulk_modulus_gpa": 99.305, "shear_modulus_gpa": 56.411, "electronic_dielectric_constant": 3.081, "hse06_gap_between_levels_at_gamma_ev": 4.421, "failures": [], "structure_from_the_learned_potential": {"cubic_cell_side_angstrom": 10.56, "positions_angstrom": {"B": [[1.243, 8.055, 9.854], [5.033, 4.086, 3.628], [7.406, 7.656, 9.108], [1.159, 5.395, 1.904], [2.152, 9.494, 1.137], [10.473, 5.591, 10.148]], "Mg": [[8.963, 6.073, 2.165], [3.199, 2.312, 8.059], [5.891, 5.341, 0.862], [7.494, 3.114, 3.735]], "N": [[2.075, 8.26, 0.403], [10.437, 10.265, 3.56], [3.679, 7.331, 3.668], [6.958, 3.974, 9.854], [5.668, 3.899, 2.366], [0.526, 6.783, 9.698], [6.186, 0.77, 5.651], [3.25, 9.647, 2.03], [5.98, 10.091, 8.077], [9.732, 4.729, 9.203], [8.65, 7.988, 2.88], [10.058, 2.439, 7.587], [5.881, 9.086, 2.853], [4.627, 7.274, 0.979], [3.781, 4.663, 4.112], [6.351, 7.428, 8.117], [2.377, 0.742, 9.181], [10.0, 8.625, 5.272], [10.303, 2.301, 2.367], [1.383, 8.709, 8.536], [2.499, 5.712, 1.539], [4.783, 8.619, 5.923], [3.678, 4.111, 7.121], [6.537, 1.382, 2.905], [5.243, 6.051, 6.067], [0.366, 0.652, 6.178], [1.074, 5.437, 3.339], [8.499, 0.057, 7.271], [0.383, 2.47, 10.234], [0.017, 5.002, 0.988], [1.131, 0.052, 1.059], [3.632, 0.327, 6.922]], "O": [[7.874, 8.908, 9.468], [8.988, 4.562, 3.491], [5.513, 2.017, 0.285], [3.87, 8.7, 8.525], [9.802, 7.296, 7.5], [5.431, 2.096, 8.175], [7.859, 10.099, 4.445], [7.536, 5.045, 7.449], [1.698, 3.91, 8.596], [1.792, 6.22, 7.289], [10.084, 5.85, 5.465], [7.554, 1.175, 9.489], [7.174, 6.523, 1.601], [10.303, 0.175, 9.182], [3.937, 1.817, 2.165], [2.13, 9.374, 5.229], [8.687, 1.951, 5.269], [6.265, 6.861, 3.94], [7.977, 6.529, 9.624], [1.909, 1.094, 3.459], [0.352, 3.425, 5.084], [3.272, 5.93, 9.461], [7.793, 7.127, 5.909], [4.244, 0.111, 4.194], [5.687, 3.665, 4.857]], "Si": [[6.433, 2.397, 9.58], [6.726, 6.319, 6.858], [10.034, 0.683, 7.688], [2.733, 5.128, 8.093], [10.232, 2.238, 5.884], [10.507, 3.232, 1.082], [4.963, 7.24, 4.849], [4.503, 4.553, 5.738], [8.01, 4.975, 9.028], [0.588, 9.888, 5.099], [7.52, 10.305, 8.689], [9.186, 9.169, 3.845], [5.498, 2.249, 1.903], [10.38, 4.773, 4.31], [2.747, 9.886, 8.368], [6.997, 7.689, 2.729], [6.155, 0.042, 3.827], [3.643, 9.85, 5.548], [3.166, 6.797, 0.354], [4.381, 8.332, 2.288], [2.855, 5.846, 3.276], [7.847, 0.591, 5.787], [0.557, 0.84, 2.52], [0.735, 7.203, 8.029], [0.969, 0.823, 10.109], [0.142, 3.405, 8.798], [3.301, 0.56, 2.876], [5.339, 0.777, 7.147], [9.396, 7.216, 5.948], [5.246, 8.627, 7.656]]}}, "structure_relaxed_by_dft": {"cubic_cell_side_angstrom": 10.545, "positions_angstrom": {"B": [[1.25, 8.056, 9.825], [5.018, 4.076, 3.612], [7.403, 7.648, 9.11], [1.155, 5.398, 1.903], [2.151, 9.487, 1.137], [10.465, 5.594, 10.131]], "Mg": [[8.942, 6.059, 2.148], [3.188, 2.31, 8.066], [5.87, 5.331, 0.853], [7.47, 3.113, 3.733]], "N": [[2.087, 8.273, 0.379], [10.424, 10.242, 3.547], [3.667, 7.324, 3.677], [6.95, 3.972, 9.853], [5.653, 3.899, 2.354], [0.537, 6.778, 9.671], [6.178, 0.769, 5.637], [3.235, 9.638, 2.048], [5.97, 10.083, 8.066], [9.722, 4.722, 9.192], [8.629, 7.966, 2.875], [10.056, 2.431, 7.574], [5.869, 9.067, 2.868], [4.622, 7.275, 0.992], [3.775, 4.661, 4.105], [6.344, 7.411, 8.124], [2.381, 0.745, 9.173], [9.988, 8.603, 5.256], [10.279, 2.306, 2.372], [1.385, 8.706, 8.492], [2.493, 5.724, 1.54], [4.774, 8.596, 5.924], [3.671, 4.091, 7.103], [6.535, 1.382, 2.888], [5.238, 6.031, 6.064], [0.37, 0.644, 6.162], [1.068, 5.439, 3.34], [8.49, 0.045, 7.262], [0.38, 2.464, 10.22], [0.02, 5.003, 0.984], [1.136, 0.063, 1.064], [3.628, 0.315, 6.916]], "O": [[7.865, 8.903, 9.473], [8.968, 4.553, 3.477], [5.485, 2.016, 0.275], [3.873, 8.694, 8.536], [9.779, 7.278, 7.492], [5.421, 2.1, 8.164], [7.852, 10.083, 4.438], [7.534, 5.031, 7.436], [1.702, 3.905, 8.591], [1.797, 6.211, 7.261], [10.043, 5.83, 5.464], [7.546, 1.179, 9.476], [7.157, 6.502, 1.582], [10.299, 0.166, 9.169], [3.929, 1.823, 2.174], [2.132, 9.349, 5.22], [8.678, 1.95, 5.257], [6.247, 6.824, 3.919], [7.984, 6.52, 9.616], [1.898, 1.103, 3.473], [0.359, 3.422, 5.073], [3.282, 5.916, 9.443], [7.765, 7.135, 5.903], [4.235, 0.114, 4.196], [5.676, 3.635, 4.85]], "Si": [[6.422, 2.398, 9.566], [6.716, 6.308, 6.858], [10.024, 0.674, 7.675], [2.736, 5.119, 8.073], [10.228, 2.231, 5.873], [10.479, 3.229, 1.079], [4.961, 7.222, 4.846], [4.503, 4.535, 5.725], [8.008, 4.967, 9.02], [0.591, 9.865, 5.084], [7.511, 10.292, 8.679], [9.175, 9.147, 3.833], [5.489, 2.251, 1.892], [10.358, 4.766, 4.304], [2.75, 9.878, 8.35], [6.981, 7.665, 2.715], [6.161, 0.04, 3.806], [3.645, 9.829, 5.541], [3.169, 6.796, 0.347], [4.361, 8.326, 2.301], [2.843, 5.846, 3.277], [7.837, 0.588, 5.782], [0.553, 0.848, 2.521], [0.734, 7.196, 8.008], [0.972, 0.825, 10.097], [0.143, 3.399, 8.788], [3.288, 0.567, 2.883], [5.329, 0.781, 7.132], [9.37, 7.206, 5.941], [5.242, 8.611, 7.654]]}}, "notes_on_the_results": {"known_limit": "Over the 6 cells of amorphous Si₇₄B₁₆Mg₁₀ oxynitride with 56% N, 5 of the 39 B atoms have only two neighbours. The learned potential's fast quench often leaves such atoms, so boron's coordination here, and the properties that depend on it, needn't be a real glass's."}, "run_times": ["melt and quench on the learned potential PET-MAD-S 1.6 (with VASP's single points, to correct its pressure), 6 runs (97 to 102 atoms): 4,651 to 8,403 s each on 4 vCPUs (AMD EPYC, Intel Xeon).", "r²SCAN+rVV10 relaxation in VASP, 6 runs (97 to 102 atoms): 195 to 1,135 s each on 16 vCPUs (AMD EPYC, Intel Xeon).", "r²SCAN response to a field in VASP, 4 runs (97 to 102 atoms): 527 to 962 s each on 16 vCPUs (AMD EPYC, Intel Xeon).", "r²SCAN+rVV10 force constants in VASP, 4 runs (97 to 102 atoms): 288 to 735 s each on 16 vCPUs (AMD EPYC, Intel Xeon).", "r²SCAN+rVV10 elastic constants in VASP, 6 runs (97 to 102 atoms): 587 to 1,111 s each on 16 vCPUs (AMD EPYC, Intel Xeon).", "HSE06 levels in VASP, 4 runs (97 to 102 atoms): 74 to 137 s each on 16 vCPUs (AMD EPYC, Intel Xeon).", "r²SCAN optical spectrum in VASP, 4 runs (97 to 102 atoms): 398 to 675 s each on 16 vCPUs (AMD EPYC, Intel Xeon)."]}